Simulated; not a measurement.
{"material": "Ta₂Si on AlGaN₂(10-10)", "family": "contacts to nitride semiconductors", "design": {"semiconductor": "AlGaN2", "face": "(10-10)", "contact": "Ta2Si"}, "name": "Ta₂Si on AlGaN₂(10-10)", "semiconductor": "AlGaN2", "semiconductor_face": "(10-10)", "contact": "Ta2Si", "contact_structure": "CuAl₂ type", "contact_space_group": "I4/mcm", "spin": "none, so any magnetic order is left out", "terminating_element": null, "segregated_element": null, "method": "Periodic cells of alternating semiconductor and contact, each with two interfaces and its own orientation of the contact, which takes the strain. The learned potential PET-MAD chose each cell's endings and arrangement. Our DFT code then relaxed all but the semiconductor's middle in r²SCAN (PAW, 480 eV). A barrier joins r²SCAN's Fermi level to the bulk's HSE06 band edges through the electrostatic potential in that middle, with spin–orbit coupling in the valence edge. It is the named face's, and the interface energy is the mean of that face's and the opposite one's. The interface energy is against the bulk semiconductor and the strained contact, whose strain energy is the learned potential's, at the chemical potentials given, which are in the middle of any range that is left free, and against the pure element for any added atoms. That with no reservoir has each cell at the potentials that favour it least, of those that the two crystals allow with the difference between the two mixed elements held as given. A relaxation has settled once its forces are under 0.12 eV/Å and the next step promises under 0.03 eV, or once they are under 0.35 eV/Å and two steps have gained under 0.03 eV.", "check_against_measurements": {"summary": "This method failed its comparison with measurements on such contacts. Against published electron barriers of 13 contacts on GaN and AlN, it was 1.16 eV off (root mean square), though studies of n-type and p-type layers differ by more than that among themselves. Within one study, the difference between two contacts was 1.00 eV off, which is worse than the 0.42 eV of predicting none. AlGaN₂, BN, most compounds and interface energies are unchecked. That comparison came before the search was made to favour stoichiometric faces, and a rerun of most of its cases was still worse than predicting none. The calculated gaps of GaN and AlN are 3.15 and 5.61 eV, against a measured 3.43 (Liu et al., MRS Proceedings) and 6.02 (Physical Review B 82, 075208, 2010). So these values are this method's, and aren't known to be a real contact's.", "properties": {}}, "notes": ["with one cell, the barrier is that of the arrangement found, and another search could give a different one", "this face is nonpolar, but the ordered crystal's two sides differ, so the barrier is one side's, and is rough, as the potential's slope in the semiconductor's middle is followed in a straight line to the face", "every interface is clean and at 0 K; the search lets the outer 3 to 4 Å of each crystal mix, which for a reactive metal can take up most or all of the contact, as that may be only 11 Å thick", "the search is short and can miss the lowest arrangement, and the barriers have no image lowering or band bending", "the k-mesh is shifted to leave out the zone's centre, so states at a band's very edge aren't sampled; a negative barrier means that the Fermi level lies in the band, and its size is rough", "VASP supplied the band edges' small steps from the k-mesh to the true extrema, and the spin–orbit shift", "the two mixed elements' chemical potentials differ as the energies of formation of AlN and GaN do, or as nearly as the contact allows", "in choosing the cells, any more or less N than a stoichiometric face has was priced at whichever end of the semiconductor's range of chemical potentials favours it least", "AlGaN₂ is an ordered crystal, which stands for the alloy with equal parts"], "electron_barrier_eV": 1.66, "hole_barrier_eV": 2.52, "hse06_band_gap_eV": 4.18, "interface_energy_J_per_m2": 1.49, "interface_energy_with_no_reservoir_J_per_m2": 2.16, "values_are": "means over the cells", "cells_without_a_result": 0, "barrier_standard_error_eV": 0.27, "barrier_standard_error_is": "from the 0.27 eV by which such a contact's cells usually scatter", "chemical_potentials_against_the_elements_eV": {"Al": -2.6, "Ga": -0.65, "N": -0.65, "Ta": -0.46, "Si": -0.92}, "cells": [{"contact_face": "(100)", "contact_strains_percent": [2.0, 0.8], "area_angstrom2": 32.1, "formula": "Al18Ga19N39Si8Ta19", "electron_barrier_eV": 1.66, "hole_barrier_eV": 2.52, "interface_energy_J_per_m2": 1.49, "rough_electron_barrier_at_the_opposite_face_eV": 1.2, "k_mesh": [6, 4, 1], "largest_force_eV_per_angstrom": 0.078, "relaxation_settled": true, "thickest_mixed_layer_angstrom": 0.4, "contact_atoms": 27, "contact_atoms_over_3.6_angstrom_from_the_semiconductors": 15, "structure_from_the_learned_potential": {"lattice_angstrom": [[0.0, 5.098, 0.0], [-6.291, 0.0, 0.0], [3.0, -0.35, 40.056]], "species": ["Ta", "Ta", "Si", "Si", "Ta", "Ta", "Ta", "Ta", "N", "Ga", "N", "N", "Al", "N", "Al", "Ga", "N", "Ga", "N", "N", "Al", "N", "Al", "N", "N", "Ga", "Ga", "Al", "N", "Al", "N", "Ga", "N", "Ga", "N", "Al", "N", "Al", "N", "Ga", "N", "Ga", "N", "Al", "N", "Al", "N", "Ga", "N", "Ga", "N", "Al", "N", "Al", "N", "Ga", "N", "Ga", "N", "Al", "N", "Al", "N", "Ga", "N", "Ga", "N", "Al", "Al", "N", "N", "N", "N", "Ga", "Ga", "Al", "Al", "N", "N", "N", "Ga", "N", "Ga", "Ta", "N", "Ta", "Ta", "Si", "Si", "Ta", "Ta", "Ta", "Ta", "Si", "Si", "Ta", "Ta", "Ta", "Ta", "Si", "Si", "Ta", "Ta"], "cartesian_positions_angstrom": [[-1.322, 3.293, -17.059], [-5.607, 0.758, -16.938], [-3.384, 4.58, -16.07], [-3.374, 1.986, -16.02], [-5.489, 3.314, -15.372], [-1.458, 0.677, -14.626], [-4.732, 0.711, -14.104], [-2.991, 3.281, -13.653], [-2.964, 0.271, -13.133], [-0.224, 2.731, -13.094], [-0.064, 0.654, -13.01], [-3.138, 3.186, -11.522], [-3.1, 5.093, -11.29], [-0.028, 3.241, -11.275], [-0.016, 5.118, -11.258], [-4.694, 2.542, -10.499], [-4.691, 0.58, -10.446], [-1.613, 2.538, -10.435], [-1.578, 0.589, -10.383], [-4.704, 3.206, -8.677], [-4.707, 5.1, -8.607], [-1.593, 3.21, -8.636], [-1.576, 5.1, -8.574], [-6.282, 0.58, -7.72], [-3.15, 0.581, -7.704], [-6.285, 2.548, -7.736], [-3.155, 2.544, -7.708], [-6.287, 0.008, -5.892], [-6.29, 3.21, -5.924], [-3.147, 0.007, -5.884], [-3.148, 3.212, -5.907], [-1.573, 2.55, -4.994], [-1.573, 0.584, -4.994], [-4.718, 2.55, -4.994], [-4.718, 0.584, -4.994], [-4.718, 0.012, -3.178], [-4.718, 3.217, -3.178], [-1.573, 0.012, -3.178], [-1.573, 3.217, -3.178], [-6.291, 2.55, -2.27], [-6.291, 0.584, -2.27], [-3.145, 2.55, -2.27], [-3.145, 0.584, -2.27], [-3.145, 0.012, -0.454], [-3.145, 3.217, -0.454], [-6.291, 0.012, -0.454], [-6.291, 3.217, -0.454], [-4.718, 2.55, 0.454], [-4.718, 0.584, 0.454], [-1.573, 2.55, 0.454], [-1.573, 0.584, 0.454], [-1.573, 0.012, 2.27], [-1.573, 3.217, 2.27], [-4.718, 0.012, 2.27], [-4.718, 3.217, 2.27], [-3.145, 2.55, 3.178], [-3.145, 0.584, 3.178], [-6.291, 2.55, 3.178], [-6.291, 0.584, 3.178], [-6.291, 0.012, 4.994], [-6.291, 3.217, 4.994], [-3.145, 0.012, 4.994], [-3.145, 3.217, 4.994], [-1.575, 2.55, 5.891], [-1.573, 0.589, 5.89], [-4.716, 2.556, 5.905], [-4.718, 0.588, 5.916], [-1.572, 5.105, 7.677], [-4.714, 5.113, 7.72], [-1.582, 3.215, 7.719], [-4.713, 3.216, 7.75], [-0.026, 0.59, 8.602], [-3.114, 0.587, 8.614], [-0.013, 2.55, 8.616], [-3.137, 2.549, 8.643], [-0.048, 5.117, 10.384], [-3.089, 5.113, 10.396], [-0.046, 3.234, 10.437], [-3.114, 3.228, 10.506], [-4.707, 0.638, 11.087], [-4.737, 2.709, 11.436], [-1.58, 0.6, 11.46], [-1.558, 2.585, 11.453], [-4.798, 0.446, 13.021], [-1.266, 3.256, 13.352], [-1.387, 0.18, 13.576], [-5.666, 2.972, 13.996], [-3.494, 1.656, 14.84], [-3.551, 4.232, 14.869], [-1.459, 2.935, 15.797], [-5.674, 0.416, 15.832], [-4.549, 2.944, 16.938], [-2.537, 0.394, 16.948], [-0.411, 4.205, 17.888], [-0.414, 1.684, 17.899], [-2.536, 2.946, 18.87], [-4.573, 0.396, 18.874], [-1.428, 0.394, 19.985], [-5.682, 2.948, 19.994], [-3.555, 1.667, 20.955], [-3.555, 4.224, 20.963], [-5.691, 0.402, 21.916], [-1.418, 2.941, 21.951]]}, "structure_relaxed_in_r2scan": {"lattice_angstrom": [[0.0, 5.098, 0.0], [-6.291, 0.0, 0.0], [3.068, -0.325, 40.031]], "species": ["Ta", "Ta", "Si", "Si", "Ta", "Ta", "Ta", "Ta", "N", "Ga", "N", "N", "Al", "N", "Al", "Ga", "N", "Ga", "N", "N", "Al", "N", "Al", "N", "N", "Ga", "Ga", "Al", "N", "Al", "N", "Ga", "N", "Ga", "N", "Al", "N", "Al", "N", "Ga", "N", "Ga", "N", "Al", "N", "Al", "N", "Ga", "N", "Ga", "N", "Al", "N", "Al", "N", "Ga", "N", "Ga", "N", "Al", "N", "Al", "N", "Ga", "N", "Ga", "N", "Al", "Al", "N", "N", "N", "N", "Ga", "Ga", "Al", "Al", "N", "N", "N", "Ga", "N", "Ga", "Ta", "N", "Ta", "Ta", "Si", "Si", "Ta", "Ta", "Ta", "Ta", "Si", "Si", "Ta", "Ta", "Ta", "Ta", "Si", "Si", "Ta", "Ta"], "cartesian_positions_angstrom": [[-1.406, 3.248, -17.073], [-5.63, 0.729, -16.997], [-3.429, 4.549, -16.08], [-3.432, 1.946, -16.033], [-5.549, 3.268, -15.381], [-1.489, 0.666, -14.63], [-4.737, 0.663, -14.093], [-2.995, 3.233, -13.684], [-2.965, 0.355, -13.142], [-0.198, 2.735, -13.084], [-0.08, 0.668, -13.005], [-3.126, 3.202, -11.527], [-3.103, 5.104, -11.311], [-0.023, 3.246, -11.251], [-0.018, 5.121, -11.261], [-4.686, 2.553, -10.509], [-4.688, 0.593, -10.44], [-1.612, 2.547, -10.446], [-1.583, 0.599, -10.377], [-4.698, 3.21, -8.666], [-4.705, 5.107, -8.62], [-1.593, 3.213, -8.627], [-1.577, 5.106, -8.585], [-6.281, 0.585, -7.716], [-3.149, 0.586, -7.698], [-6.284, 2.551, -7.745], [-3.152, 2.546, -7.71], [-6.288, 0.009, -5.899], [-6.289, 3.21, -5.92], [-3.148, 0.008, -5.89], [-3.147, 3.213, -5.899], [-1.573, 2.55, -4.994], [-1.573, 0.584, -4.994], [-4.718, 2.55, -4.994], [-4.718, 0.584, -4.994], [-4.718, 0.012, -3.178], [-4.718, 3.217, -3.178], [-1.573, 0.012, -3.178], [-1.573, 3.217, -3.178], [-6.291, 2.55, -2.27], [-6.291, 0.584, -2.27], [-3.145, 2.55, -2.27], [-3.145, 0.584, -2.27], [-3.145, 0.012, -0.454], [-3.145, 3.217, -0.454], [-6.291, 0.012, -0.454], [-6.291, 3.217, -0.454], [-4.718, 2.55, 0.454], [-4.718, 0.584, 0.454], [-1.573, 2.55, 0.454], [-1.573, 0.584, 0.454], [-1.573, 0.012, 2.27], [-1.573, 3.217, 2.27], [-4.718, 0.012, 2.27], [-4.718, 3.217, 2.27], [-3.145, 2.55, 3.178], [-3.145, 0.584, 3.178], [-6.291, 2.55, 3.178], [-6.291, 0.584, 3.178], [-6.291, 0.012, 4.994], [-6.291, 3.217, 4.994], [-3.145, 0.012, 4.994], [-3.145, 3.217, 4.994], [-1.576, 2.551, 5.9], [-1.573, 0.592, 5.879], [-4.715, 2.556, 5.916], [-4.716, 0.59, 5.907], [-1.572, 5.111, 7.679], [-4.712, 5.119, 7.727], [-1.587, 3.22, 7.712], [-4.712, 3.22, 7.747], [-0.025, 0.599, 8.584], [-3.111, 0.596, 8.606], [-0.017, 2.556, 8.625], [-3.139, 2.558, 8.668], [-0.046, 5.128, 10.385], [-3.081, 5.127, 10.41], [-0.063, 3.247, 10.421], [-3.122, 3.239, 10.514], [-4.705, 0.655, 11.056], [-4.767, 2.726, 11.45], [-1.558, 0.623, 11.434], [-1.56, 2.596, 11.472], [-4.789, 0.424, 12.996], [-1.272, 3.273, 13.38], [-1.351, 0.172, 13.557], [-5.668, 2.988, 14.004], [-3.504, 1.661, 14.822], [-3.551, 4.232, 14.849], [-1.487, 2.928, 15.807], [-5.649, 0.413, 15.841], [-4.591, 2.948, 16.95], [-2.499, 0.395, 16.921], [-0.419, 4.207, 17.87], [-0.415, 1.679, 17.885], [-2.504, 2.945, 18.875], [-4.607, 0.388, 18.867], [-1.466, 0.393, 19.948], [-5.662, 2.95, 19.946], [-3.559, 1.666, 20.925], [-3.552, 4.214, 20.939], [-5.658, 0.397, 21.888], [-1.425, 2.926, 21.903]]}}], "notes_on_the_results": {"notes": ["the search could add or remove atoms at the chemical potentials given, as if from a reservoir, and the interface energy includes what that gained; had the two crystals been their only source, with pure elements left over or the alloy's proportions shifted, the same cells would give 2.16 J/m², or less if those elements reacted in turn"]}, "run_times": ["structure search with the learned potential PET-MAD (103 atoms): 774 s on 16 vCPUs (AMD EPYC).", "r²SCAN relaxation in our DFT code (103 atoms): 183 s on 16 vCPUs (AMD EPYC).", "r²SCAN single point in our DFT code (103 atoms): 274 s on 16 vCPUs (AMD EPYC)."]}